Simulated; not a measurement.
{"subject": "Diffusion of one Au adatom on Ge(100)-(2×1), with one H on each dimer atom", "series": ["Adatoms on Ge(100)-(2×1), with one H on each dimer atom, in which the adatom changes"], "substrate": "The cell has Ge₅₆H₂₄ and one adatom, in 11.31 × 11.31 Å at 90°, and is 26.2 Å high. The slab was cut from the bulk crystal, with 7 atomic layers and an H-capped back. The lowest 2 layers and their H are held. Its lattice constants are r²SCAN+rVV10's. The clean slab was relaxed in each semilocal method, also from one random shake, which found nothing lower by over 0.02 eV.", "method": {"r²SCAN+rVV10": "Plane-wave PAW in the DFT code, with a cutoff of 510 eV (the middle of a smooth one), 2 × 2 k-points shifted off Γ, Gaussian smearing of 0.01 eV extrapolated to zero, and a dipole correction. Spin is collinear, with a free moment. Each site and saddle is converged to 0.03 eV/Å on DFT's own forces, and each saddle's DFT curvature along its path is negative or nearly zero, unless a doubt says otherwise. Forces had an SCF tolerance of 1e-6 eV an atom, which is looser than the default. Each energy had the default, and the program's search for lower electronic states.", "rev-vdW-DF2": "Converged in the same way in the same cell, with a cutoff of 510 eV. It had a search of its own, from r²SCAN+rVV10's paths. Its search took in a site that another search had found, and that proved lower in this method.", "PBEsol": "Converged in the same way in the same cell, with a cutoff of 510 eV. r²SCAN+rVV10's points didn't give its barriers, so it had a search of its own, from those paths.", "HSE06+D3(BJ)": "Single points on r²SCAN+rVV10's structures, at 510 eV, with the search for lower electronic states. D3 has its published weights, under which its coefficients can jump along a path, so the barriers are HSE06's without it. Only each route's highest saddle was repeated.", "search": "The learned potential PET-MAD-S v1.6.0, corrected to this case's 212 r²SCAN+rVV10 points, proposed the structures. From 16 unlike places it found 13 sites and traced 27 paths between sites. Exchange with the surface's atoms isn't covered. Every energy here is DFT's, but which sites a saddle joins, and the stability of each point in other directions, rest on that corrected potential. Two uncorrected potentials also relaxed starts on and between the surface's caps. DFT tried 4 proposals of theirs, which gave no site under the lowest until then. One more round let routes stop at minima beneath the surface that lie above the lowest site, and gave no clearly lower route on the corrected potential.", "left_out": "The energies have no zero-point or thermal part, and no spin–orbit coupling. The cell is neutral, and the surface has no defects but those named."}, "known_errors": ["Against 87 measured barriers on flat faces, mostly of metals, r²SCAN+rVV10's median error is 26% (0.08 eV), more often too high than too low, which misses our mark of 20%. Between cases that share an adatom or a substrate and differ by over 0.1 eV, it has the right order in 169 of 186 pairs, with a mean error of 47% of the mean difference. The measurements have errors too, and those of different laboratories sometimes differ severalfold. Only 9 of them aren't on metals (Ge(001), Si(001), TiO2(110), graphene), and there the median error is 31% (0.09 eV), or 26% in PBEsol.", "Against 26 measured adsorption energies of metal atoms, nearly all on metals, r²SCAN+rVV10's median error is 26% (0.53 eV; always guessing the measured median gives 15%), and it binds too strongly in 21. That misses our mark of 10%.", "A harder search from other starts, begun on another potential, was made for 19 random cases of this sort (4 slower ones, on the less symmetric faces above all, had not ended, and may do worse). It changed 1 of 18 barriers by over 0.03 eV (+0.12 eV), and 3 more had a value in only one of the searches. Rearranged structures are only met by chance, and it met one over 0.1 eV below the usual search's lowest in 4 of those cases. In one its lowest site was 0.1 eV (3%) lower.", "Thicker or wider slabs of this sort weren't tried with an adatom."], "meanings": "An adsorption energy is from the clean slab and the free atom, and is negative where the atom binds. A barrier for hopping is the highest saddle on the lowest route that was found from the adatom's lowest site to a copy of it, less that site's energy. A structure counts as rearranged, and not as a site, if an atom of the slab has left its place, or if the adatom lies over 2 Å below where it would touch the slab from above (by covalent radii). Hydrogen isn't counted in that height, and at a site the hydrogens may have turned, and one may have left its atom, by up to 4.2 Å.", "doubts": ["Some of these results are doubtful; see the notes after them."], "energies_eV": {"barrier for hopping, in the easiest direction": {"r²SCAN+rVV10": 0.773, "rev-vdW-DF2": 0.826, "PBEsol": 0.815, "HSE06": 0.82}, "barrier for hopping, in any other direction": {"r²SCAN+rVV10": 0.816, "rev-vdW-DF2": 0.827, "PBEsol": 0.815, "HSE06": 0.943}, "adsorption energy": {"r²SCAN+rVV10": -2.301, "rev-vdW-DF2": -2.129, "PBEsol": -2.2, "HSE06+D3(BJ)": -2.019}, "adsorption energy in a structure with a surface bond to H opened": {"r²SCAN+rVV10": -1.923, "rev-vdW-DF2": -1.722, "PBEsol": -2.002}}, "agreement_between_methods": ["The barrier for hopping spans 0.053 eV among these 4 methods, or 7% of their mean size.", "The adsorption energy spans 0.282 eV among these 4 methods, or 13% of their mean size.", "The adsorption energy in a structure with a surface bond to H opened spans 0.280 eV among these 3 methods, or 15% of their mean size.", "They agree on the sign of each energy that more than one of them gives."], "routes_in_r²SCAN+rVV10": {"barrier for hopping, in the easiest direction": "The route runs along the dimer rows. On the corrected potential the route has 9 moves, of 0.3, 2.8, 0.8, 1.0, 1.5, 1.0, 0.7, 2.8 and 0.3 Å, and advances by (-2.8, -2.8) Å. At its highest saddle it is mostly the surface's atoms that move.", "barrier for hopping, in any other direction": "The route runs across the dimer rows. On the corrected potential the route has 9 moves, of 0.8, 2.5, 1.2, 1.1, 0.7, 1.1, 1.2, 2.5 and 0.8 Å, and advances by (-5.7, 5.7) Å. At its highest saddle it is mostly the surface's atoms that move."}, "sites_and_saddles_in_r²SCAN+rVV10": {"lowest site": {"nearest_neighbours_A": "2 Ge at 2.43", "height_over_the_clean_slab's_outermost_atom_A": -0.09, "most_displaced_atom_of_the_slab": "H, by 1.71 Å, with its neighbours 1 Ge at 1.55 Å", "adatom's_Bader_charge_e": -0.41, "adatom's_Hirshfeld_moment_muB": 0.29, "cell's_moment_muB": 1.0, "highest_filled_and_lowest_empty_level_at_the_sampled_k_points_from_the_vacuum_eV": {"r²SCAN+rVV10": [-4.94, -4.37], "HSE06+D3(BJ)": [-5.09, -4.2]}, "atoms_around_the_adatom_A": "Au 0.00 0.00 0.00; Ge 1.48 -1.48 -1.23; Ge -1.48 1.48 -1.23; H -2.41 2.41 -0.41; H 2.41 -2.41 -0.41; Ge -0.03 -2.79 -2.61; Ge -2.80 -0.03 -2.61; Ge 2.80 0.04 -2.61; Ge 0.04 2.80 -2.61"}, "saddle of the hop in the easiest direction": {"energy_over_the_lowest_site_eV": 0.773, "nearest_neighbours_A": "1 H at 1.60, 1 H at 1.64, 2 Ge at 2.56, 1 Ge at 2.86", "height_over_the_clean_slab's_outermost_atom_A": -0.0, "most_displaced_atom_of_the_slab": "H, by 1.97 Å, with its neighbours 1 Au at 1.60 Å", "adatom's_Bader_charge_e": -0.14, "adatom's_Hirshfeld_moment_muB": 0.08, "cell's_moment_muB": 1.0, "highest_filled_and_lowest_empty_level_at_the_sampled_k_points_from_the_vacuum_eV": {"r²SCAN+rVV10": [-4.58, -4.39], "HSE06+D3(BJ)": [-4.67, -4.24]}, "adatom's_rough_share_of_the_motion_along_the_path": 0.01, "atoms_around_the_adatom_A": "Au 0.00 0.00 0.00; H 0.93 0.21 1.29; H -1.03 -1.19 0.45; Ge 0.89 1.98 -1.34; Ge -1.93 -0.75 -1.52; Ge -0.05 0.23 -2.85; Ge -3.72 0.99 -1.45; Ge -0.87 3.78 -1.42"}, "saddle of the hop in another direction": {"energy_over_the_lowest_site_eV": 0.816, "nearest_neighbours_A": "1 H at 1.61, 1 Ge at 2.59, 1 Ge at 2.80, 1 Ge at 2.87, 1 Ge at 2.89", "height_over_the_clean_slab's_outermost_atom_A": -1.41, "most_displaced_atom_of_the_slab": "H, by 1.69 Å, with its neighbours 1 Au at 1.61 Å", "adatom's_Bader_charge_e": -0.23, "adatom's_Hirshfeld_moment_muB": 0.05, "cell's_moment_muB": 1.0, "highest_filled_and_lowest_empty_level_at_the_sampled_k_points_from_the_vacuum_eV": {"r²SCAN+rVV10": [-4.89, -4.23], "HSE06+D3(BJ)": [-5.0, -4.05]}, "adatom's_rough_share_of_the_motion_along_the_path": 0.15, "atoms_around_the_adatom_A": "Au 0.00 0.00 0.00; H -0.97 0.06 1.29; Ge 2.19 -0.68 -1.21; Ge 0.60 0.86 -2.59; Ge 1.20 -2.61 0.05; Ge -0.93 2.39 -1.34; H 0.90 -2.44 1.55; Ge -2.69 1.39 0.05; Ge -0.68 -3.49 -1.26; Ge -3.65 -0.47 -1.27; Ge -2.18 -1.99 -2.55; H 3.65 0.68 1.46; H 0.46 3.77 1.38; Ge 4.04 0.31 0.02; Ge -0.79 -0.58 -4.04; Ge 0.09 4.19 -0.05"}, "other site 1": {"energy_over_the_lowest_site_eV": 0.875, "nearest_neighbours_A": "4 Ge at 2.75, 2 H at 2.92, 2 H at 2.93, 1 Ge at 3.29, 1 Ge at 3.30", "height_over_the_clean_slab's_outermost_atom_A": 0.02, "most_displaced_atom_of_the_slab": "H, by 0.25 Å", "adatom's_Bader_charge_e": -0.31, "adatom's_Hirshfeld_moment_muB": 0.35, "cell's_moment_muB": 1.0, "highest_filled_and_lowest_empty_level_at_the_sampled_k_points_from_the_vacuum_eV": {"r²SCAN+rVV10": [-4.67, -4.36]}, "atoms_around_the_adatom_A": "Au 0.00 0.00 0.00; Ge 0.50 2.32 -1.39; Ge 2.32 0.50 -1.39; Ge -0.51 -2.32 -1.39; Ge -2.32 -0.51 -1.39; H 2.92 0.14 -0.01; H 0.14 2.92 -0.01; H -0.15 -2.92 -0.01; H -2.92 -0.14 -0.01; Ge 1.36 -1.36 -2.68; Ge -1.36 1.36 -2.68"}, "structure with a surface bond to H opened": {"found": "Apart from the search, by a relaxation that began with the atom inside such a bond. Here one Ge–H bond has gone from 1.54 to 3.92 Å, with that H 1.60 Å from the adatom. Any other method relaxed this structure.", "nearest_neighbours_A": "1 H at 1.60, 1 Ge at 2.47, 1 Ge at 2.62", "height_over_the_clean_slab's_outermost_atom_A": -0.46, "most_displaced_atom_of_the_slab": "H, by 2.87 Å, with its neighbours 1 Au at 1.60 Å", "adatom's_Hirshfeld_moment_muB": 0.15, "atoms_around_the_adatom_A": "Au 0.00 0.00 0.00; H -0.93 0.64 1.13; Ge 2.27 -0.34 -0.91; Ge 0.23 -1.35 -2.23; H -1.09 -2.89 0.45; Ge -0.70 -3.25 -0.99; H -1.37 3.16 0.48; Ge -1.23 0.15 -3.55; Ge -2.69 1.64 -2.22; Ge -1.74 3.51 -0.97; Ge 3.13 1.49 -2.27"}}, "in_the_other_searches": {"rev-vdW-DF2": {"lowest site": {"nearest_neighbours_A": "2 Ge at 2.40", "size_of_the_adatom's_moment_muB": 0.0}, "saddle of the easiest hop": {"nearest_neighbours_A": "1 Ge at 2.56, 1 Ge at 2.57, 2 Ge at 2.66, 2 Ge at 3.01", "size_of_the_adatom's_moment_muB": 0.0}}, "PBEsol": {"lowest site": {"nearest_neighbours_A": "2 Ge at 2.38", "size_of_the_adatom's_moment_muB": 0.0}, "saddle of the easiest hop": {"nearest_neighbours_A": "1 H at 1.87, 1 H at 2.14, 1 Ge at 2.68, 1 Ge at 2.69", "size_of_the_adatom's_moment_muB": 0.32}}}, "clean_surface": {"band_edges_on_a_Γ_centred_2x2_mesh_from_the_vacuum_eV": {"r²SCAN+rVV10": [-4.9, -3.54], "HSE06+D3(BJ)": [-5.07, -3.34]}, "the_same_at_the_k_points_of_the_adatom's_runs,_which_can_miss_the_edges": {"r²SCAN+rVV10": [-4.93, -3.54], "HSE06+D3(BJ)": [-5.11, -3.32]}}, "free_atom": {"moment_muB": {"r²SCAN+rVV10": 1.0, "rev-vdW-DF2": 1.0, "PBEsol": 1.0, "HSE06+D3(BJ)": 1.0}}, "notes_on_the_results": {"doubts": ["The search's lowest site opens no bond of the surface's caps. A separate start, with the atom inside one of the surface's bonds to H, ended with one Ge–H bond open, 0.38 eV higher in r²SCAN+rVV10. That is only a local minimum, and other such structures, which can be far lower, weren't sought.", "The search in r²SCAN+rVV10 and rev-vdW-DF2 ended with a site or path that DFT hadn't converged and that might change a barrier.", "rev-vdW-DF2 converged on a lower saddle than the one given, which the search's last paths don't include, so it may have missed a lower route.", "PBEsol converged on a lower saddle than the one given, which the search's last paths don't include, so it may have missed a lower route.", "The search met a structure in which the atom has gone beneath the surface, or displaced or reacted with its atoms, and which is 0.06 eV lower in PBEsol. So any barriers are those of a metastable adatom, and the barrier to that structure, which wasn't calculated, may be lower.", "In PBEsol a path between sites that is lower than the hop leads down into a rearranged structure, on the corrected potential. It wasn't counted as a hop, so the atom may well sink or react before it hops, and no rates are given.", "At the saddle of the hop in the easiest direction one Ge–H bond has gone from 1.54 to 3.18 Å, with that H 1.60 Å from the adatom, and one Ge–H bond has gone from 1.54 to 2.20 Å, with that H 1.64 Å from the adatom. So that barrier is of a move that breaks or stretches such a bond, and only the corrected potential says that it's remade afterwards.", "At the saddle of the hop in another direction one Ge–H bond has gone from 1.54 to 2.51 Å, with that H 1.61 Å from the adatom. So that barrier is of a move that breaks or stretches such a bond, and only the corrected potential says that it's remade afterwards."]}, "run_times": ["r²SCAN+rVV10 relaxation of a clean slab (80 atoms): 104 s on 16 vCPUs (AMD EPYC).", "search for sites and paths on the learned potential PET-MAD-S v1.6.0 (81 atoms): 665 s on 8 vCPUs (AMD EPYC).", "r²SCAN+rVV10 single points that steer the search in the DFT code, 47 runs (81 atoms): 57 to 344 s each on 16 vCPUs (AMD EPYC, AMD EPYC 9755, Intel Xeon, Intel Xeon 6975P-C, Intel Xeon Platinum 8488C).", "search for sites and paths on the learned potential PET-MAD-S v1.6.0, corrected to the DFT points so far, 8 runs (81 atoms): 487 to 4,464 s each on 8 vCPUs (AMD EPYC, Intel Xeon).", "search for sites and paths on the learned potential PET-MAD-S v1.6.0, corrected to the DFT points so far, 22 runs (81 atoms): 364 to 6,531 s each on 16 vCPUs (AMD EPYC, Intel Xeon).", "r²SCAN+rVV10 points that settle a minimum, and its search for lower states, in the DFT code, 2 runs (81 atoms): 236 to 754 s each on 16 vCPUs (AMD EPYC, Intel Xeon).", "r²SCAN+rVV10 points that settle a saddle, and its search for lower states, in the DFT code, 19 runs (81 atoms): 240 to 5,015 s each on 16 vCPUs (AMD EPYC, Intel Xeon, Intel Xeon 6975P-C).", "search for sites between the caps, on the learned potential PET-MAD-S v1.6.0 (81 atoms): 86 s on 16 vCPUs (Intel Xeon).", "search for sites between the caps, on the learned potential PET-OMat-S v1.0.0 (81 atoms): 40 s on 16 vCPUs (Intel Xeon).", "r²SCAN+rVV10 single point of a clean slab, with the search for lower states, in the DFT code (80 atoms): 138 s on 16 vCPUs (AMD EPYC).", "r²SCAN+rVV10 states of a free atom in the DFT code (1 atoms): 33 s on 8 vCPUs (AMD EPYC).", "r²SCAN+rVV10 single point of a clean slab, for its band edges, in the DFT code (80 atoms): 9 s on one H200.", "r²SCAN+rVV10 points that settle a minimum, and its search for lower states, in the DFT code, 2 runs (81 atoms): 34 to 102 s each on one H100.", "rev-vdW-DF2 relaxation of a clean slab, 2 runs (80 atoms): 44 to 374 s each on 16 vCPUs (AMD EPYC 9755, Intel Xeon 6975P-C).", "rev-vdW-DF2 points that settle a minimum, and its search for lower states, in the DFT code, 9 runs (81 atoms): 27 to 70 s each on one H100.", "PBEsol relaxation of a clean slab, 2 runs (80 atoms): 28 to 129 s each on 16 vCPUs (Intel Xeon).", "PBEsol points that settle a minimum, and its search for lower states, in the DFT code, 4 runs (81 atoms): 31 to 43 s each on one H100.", "rev-vdW-DF2 single point of a clean slab, with the search for lower states, in the DFT code (80 atoms): 160 s on 16 vCPUs (AMD EPYC).", "rev-vdW-DF2 states of a free atom in the DFT code (1 atoms): 26 s on 8 vCPUs (AMD EPYC).", "rev-vdW-DF2 points that settle a minimum, and its search for lower states, in the DFT code (81 atoms): 204 s on 16 vCPUs (Intel Xeon 6975P-C).", "rev-vdW-DF2 points that settle a saddle, and its search for lower states, in the DFT code, 4 runs (81 atoms): 190 to 507 s each on 16 vCPUs (AMD EPYC 9755, Intel Xeon 6975P-C, Intel Xeon Platinum 8488C).", "PBEsol single point of a clean slab, with the search for lower states, in the DFT code (80 atoms): 98 s on 16 vCPUs (Intel Xeon).", "PBEsol states of a free atom in the DFT code (1 atoms): 11 s on 8 vCPUs (AMD EPYC).", "PBEsol points that settle a minimum, and its search for lower states, in the DFT code, 5 runs (81 atoms): 324 to 696 s each on 16 vCPUs (AMD EPYC 9755, Intel Xeon 6975P-C, Intel Xeon Platinum 8488C).", "PBEsol points that settle a saddle, and its search for lower states, in the DFT code, 12 runs (81 atoms): 202 to 2,025 s each on 16 vCPUs (AMD EPYC 9755, Intel Xeon 6975P-C).", "PBEsol single points that steer the search in the DFT code, 32 runs (81 atoms): 47 to 541 s each on 16 vCPUs (AMD EPYC 9755, Intel Xeon 6975P-C, Intel Xeon Platinum 8488C).", "PBEsol single points that steer the search in the DFT code, 31 runs (81 atoms): 9 to 18 s each on one H100.", "PBEsol points that settle a saddle, and its search for lower states, in the DFT code, 12 runs (81 atoms): 32 to 96 s each on one H100.", "HSE06+D3(BJ) single point of a clean slab, with the search for lower states, in the DFT code (80 atoms): 1,901 s on 32 vCPUs (AMD EPYC 9755).", "HSE06+D3(BJ) states of a free atom in the DFT code (1 atoms): 36 s on 8 vCPUs (AMD EPYC).", "HSE06+D3(BJ) single point of a clean slab, for its band edges, in the DFT code (80 atoms): 112 s on 32 vCPUs (AMD EPYC 9755).", "HSE06+D3(BJ) single points, with the search for lower states, in the DFT code (81 atoms): 135 s on one H100.", "rev-vdW-DF2 single points that steer the search in the DFT code, 47 runs (81 atoms): 9 to 23 s each on one H100.", "rev-vdW-DF2 points that settle a saddle, and its search for lower states, in the DFT code, 8 runs (81 atoms): 40 to 96 s each on one H100."]}